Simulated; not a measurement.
{"formula": "Nb4Au2CN", "space_group": "P-3m1", "property": "relaxed structure and formation energy", "method": {"name": "r²SCAN", "program": "our DFT code", "known_error": "On alloys and other crystals with few anions or none in our tests, it missed measured formation enthalpies by 0.05 eV per atom and volumes by 1.5% on average. Its competing phases and elements may have used any of our builds. Put on one zero, their energies agreed within 0.13 meV per atom in nine of ten, but about one magnetic run in fifty ended in another state."}, "notes": ["A learned potential took the relaxation's first steps, and DFT finished it. No distortion of lower symmetry was looked for, except any that an order of spins or orbitals brings, so the crystal may be unstable against one.", "The values with spin–orbit coupling rest on a further run, with no atom moved. All the others leave it out. In our tests on six compounds, our DFT code and VASP differed by 0.01 eV per atom on average in the coupling's effect on the formation energy.", "The hull is built from a list of measured and predicted phases of these elements, in the same method. Most of those were relaxed by a learned potential and then loosely by DFT, which in a few left the potential's cell as it was.", "In our tests the cohesive energies of 22 transition metals missed by 0.4 eV per atom on average, and a compound carries its elements' errors in proportion.", "The states at the Fermi level are averaged over about 0.1 eV.", "A label such as Nb1 counts that element's sites, in the structure's order.", "The formation energy is relative to bcc Nb, fcc Au, graphite and N₂ molecules.", "Our list of phases has no other structure of this formula, so none was compared."], "structure": {"cell": {"a": 3.175, "c": 13.621}, "sites": [["Nb", "2d", "1/3", "2/3", 0.0867], ["Nb", "2d", "1/3", "2/3", 0.4171], ["Au", "2d", "1/3", "2/3", 0.7471], ["C", "1a", 0, 0, 0], ["N", "1b", 0, 0, 0.5]], "relaxed_in": "r²SCAN", "before_relaxation": {"source": "a calculated one from the Open Quantum Materials Database", "space_group": "P-3m1", "cell": {"a": 3.186, "c": 13.789}, "sites": [["Nb", "2d", "1/3", "2/3", 0.0861], ["Nb", "2d", "1/3", "2/3", 0.4169], ["Au", "2d", "1/3", "2/3", 0.7476], ["C", "1a", 0, 0, 0], ["N", "1b", 0, 0, 0.5]]}}, "values": {"formation_energy_eV_per_atom": -0.577, "energy_above_hull_meV_per_atom": 62, "cohesive_energy_eV_per_atom": 6.2, "band_gap_eV": 0.0, "states_at_fermi_level_per_eV_per_atom": 0.49, "unenhanced_sommerfeld_coefficient_mJ_per_K2_per_mol_of_atoms": 1.16, "density_g_per_cm3": 11.05, "volume_Å3_per_atom": 14.87, "magnetic_order": "none", "formation_energy_with_spin_orbit_eV_per_atom": -0.589, "band_gap_with_spin_orbit_eV": 0.0, "states_at_fermi_level_with_spin_orbit_per_eV_per_atom": 0.5, "dimensions_of_bonding": 3, "is_polar": false, "nearest_neighbours_Å": {"Nb–N": 2.15, "Nb–C": 2.18, "Nb–Au": 2.89}, "neighbours": {"Nb1": "3 C at 2.18 Å, 3 Au at 2.91 Å and 9 Nb (3 at 2.99 and 6 at 3.18 Å)", "Nb2": "3 N at 2.15 Å, 3 Au at 2.89 Å and 9 Nb (3 at 2.91 and 6 at 3.18 Å)", "Au": "6 Nb (3 at 2.89 and 3 at 2.91 Å) and 6 Au at 3.18 Å [anticuboctahedron]", "C": "6 Nb at 2.18 Å [CNb₆ octahedron, angles 87 to 93°]", "N": "6 Nb at 2.15 Å [NNb₆ octahedron, angles 85 to 95°]"}, "lowest_mixture_of_other_formulas": [{"formula": "NbAu2", "space_group": "P6/mmm", "share_of_atoms": 0.375, "formation_energy_eV_per_atom": -0.168, "structure_is_from": "the Materials Project"}, {"formula": "Nb2N", "space_group": "P-31m", "share_of_atoms": 0.3, "formation_energy_eV_per_atom": -1.052, "structure_is_from": "the Materials Project"}, {"formula": "Nb6C5", "space_group": "P3_112", "share_of_atoms": 0.275, "formation_energy_eV_per_atom": -0.702, "structure_is_by_analogy": true}, {"formula": "NbN", "space_group": "P-62m", "share_of_atoms": 0.05, "formation_energy_eV_per_atom": -1.338, "structure_is_by_analogy": true}], "energy_above_that_mixture_meV_per_atom": 62}, "notes_on_the_results": {"notes": ["Through its 3 C, Nb1 shares edges with 3 Nb, and corners with 9 Nb (Nb–C–Nb 93 to 180°). Through its 3 N, Nb2 shares edges with 3 Nb, and corners with 9 Nb (Nb–N–Nb 95 to 180°). That count leaves out Au.", "No lower state came from starting with parallel spins."]}, "run_times": {"relaxation_and_ground_state": ["The learned potential PET-MAD, first guess at the structure, which DFT may not use (8 atoms): 11 s on 4 vCPUs (AMD EPYC).", "Our DFT code, r²SCAN single point, 5 runs (8 atoms): from 6 s (288 k-points, light settings) to 14 s (972 k-points) on 4 vCPUs (AMD EPYC), summing to 47 s.", "Our DFT code, r²SCAN relaxation (8 atoms, 432 k-points, 6 steps): 7 s on 16 vCPUs (AMD EPYC).", "Our DFT code, r²SCAN single point with band energies (8 atoms, 432 k-points, bands at 192 k-points): 9 s on 16 vCPUs (AMD EPYC).", "Our DFT code, r²SCAN single point with density of states (8 atoms, 225 k-points, 1,800-point k-mesh for the density of states): 18 s on 4 vCPUs (AMD EPYC).", "Our DFT code, r²SCAN+SOC single point with density of states (8 atoms, 225 k-points, 1,800-point k-mesh for the density of states): 18 s on 16 vCPUs (AMD EPYC).", "Together these used 14 vCPU-minutes."]}}